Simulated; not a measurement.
{"formula": "YVO4", "space_group": "I4_1/amd", "property": "vacancy", "of": {"defect": "V vacancy", "charge": 0}, "method": {"name": "r²SCAN supercell, relaxed in a fixed cell", "program": "dft", "known_error": "In 25 pure metals the vacancy's energy was 0.3 eV from the measured one on average and up to 1.1 eV off, and five vacancies other than O's in compounds with a gap were 0.2 to 1.1 eV too low; no alloy or metallic compound was checked, and of magnetic compounds only two oxides, whose O vacancies were 0.3 and 0.9 eV too high."}, "notes": ["It is in a supercell of 72 atoms that repeats every 10.1 Å.", "In the compound the chemical potential of V is at most its element's, and wherever it is lower, the vacancy costs less by as much.", "Only the neutral defect was calculated, though in a crystal with a gap a charged one may cost less.", "The remaining notes are on the crystal's structure and ground state.", "In our tests on thirteen oxides of pentavalent V, the gap in r²SCAN was from 13% narrower than the measured one to 30% wider, and more often wider."], "caution": "The crystal's structure or ground state is in some doubt; see the notes after the results.", "values": {"formation_energy_with_its_atom_put_in_its_element_eV": 13.72, "the_same_with_no_atom_moved_eV": 17.44, "element_as": "bcc V (space group Im-3m)", "change_of_net_moment_muB": 1.0}, "structure": {"origin_choice": 2, "cell": {"a": 7.129, "c": 6.284}, "sites": [["Y", "4a", 0, 0.75, 0.125], ["V", "4b", 0, 0.25, 0.375], ["O", "16h", 0, 0.066, 0.2014]], "relaxed_in": "r²SCAN", "starting_structure": "a measured one from the Crystallography Open Database"}, "ground_state": {"method": "r²SCAN", "program": "dft", "energy_above_hull_meV_per_atom": 0, "magnetic_order": "none"}, "notes_on_the_results": {"notes": ["Relaxing moves the nearest atoms: 4 O by between 0.76 Å inwards and 0.25 Å outwards. That counts only the distance from the site, and the whole move is up to 1.79 Å. The distances that shorten by 0.4 Å or more, to under 3.6 Å, are 1 O–O from 2.62 to 1.34 Å, 1 O–O from 2.86 to 1.34 Å, 1 O–Y from 4.64 to 3.28 Å, 1 O–Y from 4.43 to 3.45 Å, 1 O–V from 3.83 to 2.95 Å, 1 O–O from 2.86 to 2.27 Å and 2 more, which may include new bonds.", "The crystal's gap in r²SCAN is 3.34 eV, and the vacancy leaves 1.0 electrons in it, about 0.5 eV above the valence band, and 2.0 electrons in it, about 0.9 eV above the valence band, and 4.0 electrons in it, about 1.3 eV above the valence band, and 1.0 empty states in it, about 2.2 eV above the valence band.", "A learned potential (PET-OMat) gave DFT its first guess. It also pushed the atoms around this vacancy to look for other minima, and the lowest that it reached in that way led DFT to the form that counts. Such a search can miss a still lower one. Four further starting structures for DFT had a new bond or two between the vacancy's anions. Those gave no clearly lower form. Also relaxed: the same site from a starting structure with bonded anions, 0.04 eV higher (its largest move is O's 1.73 Å, its shortest new contact is O–O at 1.33 Å and its highest filled level lies about 1.4 eV above the valence band); the same site from a starting structure with bonded anions, 0.73 eV higher (its largest move is O's 1.13 Å, its shortest new contact is O–O at 1.38 Å and its highest filled level lies about 2.5 eV above the valence band); the same site from the undistorted crystal, 0.76 eV higher (its largest move is O's 2.22 Å, its shortest new contact is O–O at 1.38 Å and its highest filled level lies about 2.4 eV above the valence band).", "The remaining notes are on the crystal's structure and ground state.", "Only estimates put some other structures of this formula higher, so one may still be lower. They rest on stored DFT results in the DFT code's r²SCAN and the DFT code's r²SCAN+rVV10, shifted by a fit to the scale of the DFT code's r²SCAN. Only the shift depends on structures that a learned potential relaxed."]}, "run_times": {"this_property": ["The learned potential PET-OMat, relaxations of a supercell with a vacancy (71 atoms, 1 defect position): 2.1 min on 16 vCPUs (AMD EPYC).", "r²SCAN relaxation in a fixed cell, 12 runs (9 k-points): from 27 s (72 atoms, 5 steps) to 3.1 min (71 atoms, spin-polarised, 12 steps) on 16 vCPUs, summing to 14 min.", "r²SCAN relaxation in a fixed cell (71 atoms, 9 k-points, 25 steps): 8 s on one H100 GPU.", "r²SCAN single point, 7 runs: from 8 s (12 atoms, 144 k-points) to 4.2 min (71 atoms, 9 k-points, spin-polarised) on 4 vCPUs, summing to 13 min.", "r²SCAN single point, 10 runs (71 atoms, spin-polarised): from 34 s (9 k-points) to 2.2 min (24 k-points) on 16 vCPUs, summing to 8.9 min.", "Together these used 7.5 vCPU-hours and 8 s of an H100.", "Its runs, timed or not, include those on the perfect crystal, but not any shared ones behind its element's energy."]}}